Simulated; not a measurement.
{"title": "HF breaking the Si–N back bond of (*N)₃SiF, with a neighbouring group of the surface as the proton's relay, on β-Si₃N₄(10-10) with 4.5 NH₂ and 4.5 NH per nm²", "sort": "cleavage of a back bond", "process": "chemical etching, by neutral molecules or atoms in a vacuum, with no ions, light or solvent", "equation": "(*N)₃SiF + HF(g) → (*N)₂SiF₂ + *NH", "notation": "A star marks an atom that is bound to the rest of the solid, a dot a dangling bond, and (g) one molecule or atom in the gas.", "surface": "β-Si₃N₄(10-10) with 4.5 NH₂ and 4.5 NH per nm². On the reacting Si atom, F took the place of NH₂.", "molecules": ["HF, hydrogen fluoride"], "series": [{"series": "A molecule breaks one of a surface atom's bonds (the etchant: HF; the surface: β-Si₃N₄(10-10) with 4.5 NH₂ and 4.5 NH per nm²; the site: 1; the bond: to *N (a back bond); the atom's end groups: F; the atom's bonds to the solid: 3)", "what_changes": "the proton's relay", "here": "a group of the surface"}, {"series": "A molecule breaks one of a surface atom's bonds (the etchant: HF; the proton's relay: a group of the surface; the surface: β-Si₃N₄(10-10) with 4.5 NH₂ and 4.5 NH per nm²; the site: 1; the bond: to *N (a back bond); the atom's bonds to the solid: 3)", "what_changes": "the atom's end groups", "here": "F"}, {"series": "A molecule breaks one of a surface atom's bonds (the etchant: HF; the proton's relay: a group of the surface; the atom's end groups: F; the atom's bonds to the solid: 3; the kind of bond: one to the solid)", "what_changes": "the surface and its site, and where an atom has unlike bonds the one that breaks", "here": "β-Si₃N₄(10-10) with 4.5 NH₂ and 4.5 NH per nm²; site 1; (*N)₃SiF; bond to *N (a back bond)"}, {"series": "A molecule breaks one of a surface atom's bonds (the etchant: HF; the proton's relay: a group of the surface; the surface: β-Si₃N₄(10-10) with 4.5 NH₂ and 4.5 NH per nm²; the site: 1; the atom's end groups at first: F; the kind of bond: one to the solid; the earlier steps' gas: HF)", "what_changes": "the number of earlier steps on that atom", "here": "0, (*N)₃SiF, bond to *N (a back bond)"}], "method": {"slab": "The slab was cut from the bulk crystal, with six planes of Si. Its lowest layers are held at the bulk's places, and their cut bonds are capped with H. Its top was annealed with the learned potential PET-MAD-S 1.6, and r²SCAN+rVV10 then chose among several forms. For this record DFT relaxed all but the 48 held atoms of the slab's 118 (Si₃₆N₅₃H₂₈F), in a periodic cell of 11.56 by 11.56 Å at 98° (1.32 nm²) that is 25 Å high. The cell's sides and the held atoms' places were set beforehand, with our DFT code, another plane-wave PAW code.", "dft": "Plane-wave PAW DFT in VASP 6.6.1, with a cutoff of 500 eV, the Γ point alone, Gaussian smearing of 0.01 eV and a dipole correction. Each gas is one molecule in a box, at the same cutoff. The PAW datasets are VASP's F_GW_new, H_GW, N_GW_new and Si, whose projectors are applied in real space on slabs. Structures were converged on r²SCAN+rVV10's own forces, to 0.03 eV/Å unless a doubt says otherwise, by our optimiser, in which a learned potential only chooses the next point. Each energy is then a single point from a fresh start, with its total moment held at a whole number. Where a closed shell on a slab had orbitals that polarise easily, or a narrow gap, a start with opposed moments was tried too, and a triplet if that won, if the gap was narrow or, in r²SCAN+rVV10, if one atom had filled and empty levels close together. A molecule with a small gap was tried at other total moments. Other methods began from r²SCAN+rVV10's moments, and on a slab kept an open shell's total. The lowest state is given, and that search can miss a lower one. The values in HSE06-D3(BJ), rev-vdW-DF2 and RPBE are such single points on r²SCAN+rVV10's structures, and not those methods' own minima or saddles. RPBE has no dispersion term, so can put a state that dispersion binds, as it does a large adsorbed molecule, far too high. Short launches in RPBE start each run, seed its spins, and print the charges of r²SCAN+rVV10's orbitals, which they then hold still. Their energies and forces, of which VASP can warn, aren't used. HSE06's exact exchange is on VASP's coarser grid (PRECFOCK = Fast), which by an estimate puts about 1% of such cases off by 0.02 to 0.05 eV, or over 10% of a small value.", "search": "Paths were searched with the potential PET-MAD (PET-MAD-S 1.6, learned from r²SCAN without spin), with D3(BJ) added. From 10 choices of reacting atoms it relaxed 171 poses with the bonds half made, tried to climb from 21 of them to saddles, and drove the bonds from 16 other starts, and found 25 paths, repeats included. 4 of the lowest paths were then tried in DFT. The record gives one that runs downhill from the gas if there is one, and otherwise the lowest, preferring those without side reactions. Each saddle has a negative curvature in DFT, and was followed down on both sides. A lower path, or another reaction altogether, may exist. Any barrier between the gas and the path's start wasn't searched for in DFT. Beside those counts, a second search from 32 new starts, with another learned potential, offered DFT one further path. The path that is given came from it. The lowest product was also sought by a second search, from new starts. Paths were only sought at the bonds that have a relay nearby, but products at any of the site's like bonds. Adsorbed forms were then sought again, by 114 relaxations on PET-MAD, this time also keeping those in which a proton passes to a base. Some began on the nearby NH₂ groups, which was only tried for hydrogen halides. DFT relaxed none of the new forms.", "clusters": "A value “on a cluster” is the slab's in HSE06-D3(BJ), plus the named method's less HSE06-D3(BJ)'s on H18F2N8Si5, which is cut from each structure around the reacting atoms, with H on its 14 cut bonds. A gas is its own cluster. Those runs are PySCF's, all-electron and scalar-relativistic (X2C), with density fitting and no counterpoise correction. The functionals are in x2c-TZVPPall with added diffuse functions, and the VV10 and rVV10 terms are evaluated on densities that were converged without them. Whatever the cluster leaves out, such as most of a molecule's binding by dispersion, stays the hybrid's. As a test of the cut, the change from r²SCAN+rVV10 to HSE06-D3(BJ) in the barrier differs by 0.05 eV between cluster and slab, or 3% of that value. In six steps of deposition, ωB97M-V's values on a cluster lay a mean 0.07 eV (6%) from its values on the whole slab in our DFT code, mostly binding more, and 0.19 eV (25%) for one adsorption.", "zero_point_terms": "They are harmonic, from the vibrations of 12 atoms at and around the reacting bonds, with all the others held. DFT's are from central differences of 0.03 Å, which soften the turning of an X–H, so that a free H₂'s or HF's reads up to about 200i cm⁻¹. "}, "known_errors": ["Where 17 saddles from the same search were set against experiments, mostly for small molecules on silicon and metals, r²SCAN+rVV10's energy from the gas was off by 0.38 eV on average (70% of their mean size), and too low in 16. Against seven measured activation energies of eliminations from silanes, halodisilanes and germanes in the gas, r²SCAN+rVV10 with zero-point terms was off by 0.18 eV on average (8%), and missed our mark on the changes between like reactions (0.28 eV off, or about 100% of their mean size). On those molecules ωB97M-V (7%) and CCSD(T) (5%) met our marks. The highest step of one atom's removal didn't predict the measured activation energies of eight whole etches of Si and SiO₂, and missed our mark. Three of those, all by halogens or their atoms, had a stage for which no path to a stable product was found, and the other five were off by 0.8 eV on average (about 80%). These checks, and any counts of repeated searches, are from calculations in our DFT code, another code. The quickest 26 of 28 steps that were searched afresh in both codes had the same sort of outcome, though in one a search found only a part of the path. Their r²SCAN+rVV10 barriers and other energies differed by a mean 0.018 eV (under 2%), and by at most 0.05 eV but for two reaction energies (0.13 and 0.28 eV), whose searches probably found different products. The other 2 weren't compared.", "In a random 44 steps with a whole barrier, a harder search from another seed moved that by a mean 0.04 eV (3%), and lowered no highest saddle by over 0.05 eV, but in two it found only a barrier 0.3 or 0.5 eV (5 or 48%) higher. Of eight with a partial or stray path, it lowered one by 1.05 eV (75% of those barriers' mean). Of 11 with no barrier, it gave a saddle in one. ", "Energies are electronic ones, extrapolated to no smearing, with no zero-point, thermal or entropy terms and no spin–orbit coupling. They hold for this slab and coverage, and the slab's size wasn't varied for this case.", "A lower adsorbed form may still lie nearby. "], "reacting_bonds": {"mechanism_searched": "The reacting Si atom gains F, and the N atom from which it parts gains H. The proton goes by way of a neighbouring group of the surface, which takes it and gives up one of its own.", "site_and_mechanism": "by a relay", "bonds_to_form": ["Si79–F119", "N76–H120", "N65–H100"], "bonds_to_break": ["F119–H120", "N76–H100", "Si79–N65"]}, "outcome": "Three saddles were found on the path.", "values": [{"quantity": "barrier", "definition": "The energy of saddle 3 less that of the adsorbed complex. It's the path's largest rise from a minimum to a later saddle. The path itself starts 0.13 eV above the latter, and no barrier between those two was calculated.", "eV": {"r²SCAN+rVV10": 2.02, "HSE06-D3(BJ)": 2.19, "rev-vdW-DF2": 2.0, "RPBE": 2.0, "ωB97M-V on a cluster": 2.18}, "agreement": "The slab's 3 methods with dispersion span 0.19 eV, or 9% of r²SCAN+rVV10's value.", "zero_point_term_to_add_eV": {"r²SCAN+rVV10": -0.06}}, {"quantity": "saddle's energy from the gas", "definition": "The energy of saddle 3 less that of the reactants apart. It's negative where the saddle lies below the gas's level.", "eV": {"r²SCAN+rVV10": 1.07, "HSE06-D3(BJ)": 1.28, "rev-vdW-DF2": 1.08, "RPBE": 1.39, "ωB97M-V on a cluster": 1.34}, "agreement": "The slab's 3 methods with dispersion agree on the sign, and span 0.21 eV, or 20% of r²SCAN+rVV10's value. RPBE, without dispersion, has the same sign as r²SCAN+rVV10.", "zero_point_term_to_add_eV": {"r²SCAN+rVV10": -0.01}}, {"quantity": "reverse barrier", "definition": "The energy of saddle 3 less that of the path's end. It's the largest such rise on the way back from the path's end.", "eV": {"r²SCAN+rVV10": 1.51, "HSE06-D3(BJ)": 1.54, "rev-vdW-DF2": 1.41, "RPBE": 1.41, "ωB97M-V on a cluster": 1.67}, "agreement": "The slab's 3 methods with dispersion span 0.13 eV, or 9% of r²SCAN+rVV10's value.", "zero_point_term_to_add_eV": {"r²SCAN+rVV10": -0.13}}, {"quantity": "adsorption energy", "definition": "The energy of the adsorbed complex less that of the reactants apart. It's negative where the gas binds, before it reacts. Only places near the reacting sites were searched.", "eV": {"r²SCAN+rVV10": -0.95, "HSE06-D3(BJ)": -0.91, "rev-vdW-DF2": -0.92, "RPBE": -0.6, "ωB97M-V on a cluster": -0.84}, "agreement": "The slab's 3 methods with dispersion agree on the sign, and span 0.04 eV, or 4% of r²SCAN+rVV10's value. RPBE, without dispersion, has the same sign as r²SCAN+rVV10.", "zero_point_term_to_add_eV": {"r²SCAN+rVV10": 0.06}}, {"quantity": "reaction energy", "definition": "The energy of the path's end less that of the reactants apart. It's negative where the step releases energy. The product is the minimum in which this path ends, and may not be the lowest.", "eV": {"r²SCAN+rVV10": -0.45, "HSE06-D3(BJ)": -0.25, "rev-vdW-DF2": -0.33, "RPBE": -0.02, "ωB97M-V on a cluster": -0.33}, "agreement": "The slab's 3 methods with dispersion agree on the sign, and span 0.20 eV, or 44% of r²SCAN+rVV10's value.", "zero_point_term_to_add_eV": {"r²SCAN+rVV10": 0.12}}, {"quantity": "reaction energy to the lowest product found", "definition": "The same equation's energy, to the lowest product of a separate search over sites and conformers, which a learned potential proposed and DFT relaxed. No path to that product was calculated. This case's series take this value. Its route or site: by a relay. In it N65 is bonded to H100, Si59 and Si58; N76 is bonded to H120, Si58 and Si52; Si79 is bonded to F119, F118, N69 and N67; H100 is bonded to N65; F119 is bonded to Si79; H120 is bonded to N76.", "eV": {"r²SCAN+rVV10": -0.69, "HSE06-D3(BJ)": -0.49, "rev-vdW-DF2": -0.61, "RPBE": -0.3}, "agreement": "The slab's 3 methods with dispersion agree on the sign, and span 0.20 eV, or 29% of r²SCAN+rVV10's value. RPBE, without dispersion, has the same sign as r²SCAN+rVV10."}], "rate_constants": {"about": "log₁₀ of rates in s⁻¹ over one saddle at one site, by harmonic transition-state theory. Each takes its method's energies, and r²SCAN+rVV10's quantum vibrations of the atoms that the zero-point terms cover, with those under 50 cm⁻¹ raised to that. The spread is that of the methods with dispersion. It isn't the whole error, since tunnelling, other paths, anharmonic motion and the other atoms' entropy are left out. None is given where a barrier is too low for the theory, or from a molecule that the method binds by under 3kT. They haven't been checked against measurements, and aren't rates of growth or etching.", "tables": [{"of": "From the gas over saddle 3. It's for a free site and an ideal gas at 1 Torr, and holds while adsorbed molecules mostly desorb again. None is given where they would mostly fill the site.", "rates": [{"celsius": 250, "log10_per_second": {"r²SCAN+rVV10": -7.5, "HSE06-D3(BJ)": -9.6, "rev-vdW-DF2": -7.7, "RPBE": -10.7, "ωB97M-V on a cluster": -10.2}, "spread_in_decades": 2.7}, {"celsius": 600, "log10_per_second": {"r²SCAN+rVV10": -3.4, "HSE06-D3(BJ)": -4.7, "rev-vdW-DF2": -3.5, "RPBE": -5.3, "ωB97M-V on a cluster": -5.0}, "spread_in_decades": 1.6}]}, {"of": "From the adsorbed complex over saddle 3. The molecule can desorb instead, so this doesn't rank gases by how readily they react.", "rates": [{"celsius": 25, "log10_per_second": {"r²SCAN+rVV10": -20.8, "HSE06-D3(BJ)": -23.7, "rev-vdW-DF2": -20.5, "RPBE": -20.4, "ωB97M-V on a cluster": -23.5}, "spread_in_decades": 3.2}, {"celsius": 250, "log10_per_second": {"r²SCAN+rVV10": -6.5, "HSE06-D3(BJ)": -8.1, "rev-vdW-DF2": -6.3, "RPBE": -6.3, "ωB97M-V on a cluster": -8.0}, "spread_in_decades": 1.8}, {"celsius": 600, "log10_per_second": {"r²SCAN+rVV10": 1.2, "HSE06-D3(BJ)": 0.2, "rev-vdW-DF2": 1.3, "RPBE": 1.3, "ωB97M-V on a cluster": 0.2}, "spread_in_decades": 1.1}]}, {"of": "Backwards from the path's end over saddle 3.", "rates": [{"celsius": 25, "log10_per_second": {"r²SCAN+rVV10": -10.7, "HSE06-D3(BJ)": -11.1, "rev-vdW-DF2": -9.0, "RPBE": -9.1, "ωB97M-V on a cluster": -13.4}, "spread_in_decades": 4.4}, {"celsius": 250, "log10_per_second": {"r²SCAN+rVV10": -0.5, "HSE06-D3(BJ)": -0.7, "rev-vdW-DF2": 0.5, "RPBE": 0.4, "ωB97M-V on a cluster": -2.0}, "spread_in_decades": 2.5}, {"celsius": 600, "log10_per_second": {"r²SCAN+rVV10": 4.9, "HSE06-D3(BJ)": 4.8, "rev-vdW-DF2": 5.5, "RPBE": 5.5, "ωB97M-V on a cluster": 4.0}, "spread_in_decades": 1.5}]}]}, "notes": ["Where two minima follow each other on the path, the saddle between them wasn't located. They can differ in conformation or in bonding."], "states": {"about": "All of these are r²SCAN+rVV10's, unless a key names another method. An atom's number is its place in the cell, and a bonded neighbour is any atom within about 1.3 times the sum of the covalent radii, which at a saddle can be a mere contact. Energies count from the surface before the step, with any arriving gas far away. An imaginary wavenumber is from DFT's curvature along a direction that the optimiser's model gave, so its size is roughly a lower limit. Stiff vibrations are the harmonic ones above 1300 cm⁻¹, of the atoms around the reacting bonds alone. A slab's gap and edges are those of the whole thin slab at its k-points, surface states and underside included, so they aren't the material's own. Where a molecule has no bound empty level, its LUMO is a state of its box. The dipole is the whole cell's, and is positive where its positive end is on top. Bader's charges are from VASP's smooth valence density, in basins that critic2 found, and in tests lay up to 0.23 e from those of our DFT code (about 6% of Si's, and 10% of H's). ", "in_order": [{"state": "the surface before the step", "is": "a minimum", "lengths_Å": {"N65–H100": 2.82, "N76–H100": 1.01, "Si79–N65": 1.71}, "stiff_vibrations_per_cm": [3527], "bonded_neighbours_Å": {"N65": "Si79 1.71, Si59 1.74, Si58 1.74", "N76": "H100 1.01, Si58 1.72, Si52 1.72", "Si79": "F118 1.62, N69 1.70, N67 1.71, N65 1.71", "H100": "N76 1.01"}, "bader_charges_e": {"N65": -2.32, "N76": -1.99, "Si79": 3.14, "H100": 0.45}, "gap_eV": {"r²SCAN+rVV10": 4.27, "HSE06-D3(BJ)": 4.85}, "band_edges_from_the_vacuum_eV": {"r²SCAN+rVV10": {"highest_filled": -5.01, "lowest_empty": -0.74}, "HSE06-D3(BJ)": {"highest_filled": -5.67, "lowest_empty": -0.82}}, "dipole_e_Å": 0.5}, {"state": "the arriving gas", "is": "a molecule of HF", "lengths_Å": {"F119–H120": 0.92}, "stiff_vibrations_per_cm": [4055], "bonded_neighbours_Å": {"F119": "H120 0.92", "H120": "F119 0.92"}, "bader_charges_e": {"F119": -0.77, "H120": 0.77}, "homo_lumo_gap_eV": {"r²SCAN+rVV10": 9.72, "HSE06-D3(BJ)": 10.73}}, {"state": "the adsorbed complex", "is": "a minimum off the path, the lowest that was found with the gas whole, which may lie at another site", "energy_eV": -0.95, "lengths_Å": {"F119–H120": 1.03, "H120–N104": 1.49, "H120–Si81": 2.5}, "stiff_vibrations_per_cm": [2140, 3532], "bonded_neighbours_Å": {"Si81": "N72 1.72, N69 1.72, N64 1.73, N104 1.76", "N104": "H114 1.01, H111 1.02, Si81 1.76", "F119": "H120 1.03", "H120": "F119 1.03"}, "bader_charges_e": {"Si81": 3.1, "N104": -1.65, "F119": -0.82, "H120": 0.71, "sum over the atoms from the gas": -0.12}, "gap_eV": {"r²SCAN+rVV10": 4.16, "HSE06-D3(BJ)": 4.75}, "dipole_e_Å": 0.43}, {"state": "the path's start", "is": "a minimum", "energy_eV": -0.82, "lengths_Å": {"Si79–F119": 5.58, "N76–H120": 1.52, "N65–H100": 2.58, "F119–H120": 1.01, "N76–H100": 1.03, "Si79–N65": 1.72}}, {"state": "saddle 1", "is": "a saddle", "energy_eV": 0.29, "lengths_Å": {"Si79–F119": 3.28, "N76–H120": 1.05, "N65–H100": 2.59, "F119–H120": 1.61, "N76–H100": 1.06, "Si79–N65": 1.71}, "angles_deg": {"H120–F119–Si79": 121, "N65–Si79–F119": 58, "F119–H120–N76": 122, "H100–N76–H120": 100, "N76–H100–N65": 94, "Si79–N65–H100": 142}, "imaginary_wavenumber_per_cm": 210, "stiff_vibrations_per_cm": [1351, 1545, 2775, 2974], "bonded_neighbours_Å": {"N65": "Si79 1.71, Si59 1.72, Si58 1.73", "N76": "H120 1.05, H100 1.06, Si52 1.78, Si58 1.81", "Si79": "F118 1.60, N69 1.71, N65 1.71, N67 1.72", "H100": "N76 1.06", "F119": "none", "H120": "N76 1.05"}, "bader_charges_e": {"N65": -2.31, "N76": -1.9, "Si79": 3.15, "H100": 0.51, "F119": -0.84, "H120": 0.57, "sum over the atoms from the gas": -0.27}, "gap_eV": {"r²SCAN+rVV10": 4.48, "HSE06-D3(BJ)": 5.18}, "dipole_e_Å": 0.11}, {"state": "intermediate 1", "is": "a minimum", "energy_eV": 0.0, "lengths_Å": {"Si79–F119": 2.87, "N76–H120": 1.02, "N65–H100": 2.82, "F119–H120": 2.12, "N76–H100": 1.04, "Si79–N65": 1.7}, "other_bonds_since_the_reactants": "Si58–F119 formed"}, {"state": "intermediate 2", "is": "a minimum", "energy_eV": -0.1, "lengths_Å": {"Si79–F119": 3.36, "N76–H120": 1.03, "N65–H100": 2.64, "F119–H120": 3.68, "N76–H100": 1.03, "Si79–N65": 1.72}, "other_bonds_since_the_reactants": "Si81–F119 formed"}, {"state": "saddle 2", "is": "a saddle", "energy_eV": 0.45, "lengths_Å": {"Si79–F119": 2.03, "N76–H120": 1.03, "N65–H100": 2.67, "F119–H120": 3.32, "N76–H100": 1.03, "Si79–N65": 1.76}, "angles_deg": {"H120–F119–Si79": 118, "N65–Si79–F119": 80, "F119–H120–N76": 84, "H100–N76–H120": 112, "N76–H100–N65": 89, "Si79–N65–H100": 132}, "stiff_vibrations_per_cm": [1413, 3227, 3299], "bonded_neighbours_Å": {"N65": "Si59 1.71, Si58 1.72, Si79 1.76", "N76": "H100 1.03, H120 1.03, Si52 1.85, Si58 1.87", "Si79": "F118 1.62, F119 2.03, N69 1.71, N65 1.76, N67 1.79", "H100": "N76 1.03", "F119": "Si81 1.89, Si79 2.03", "H120": "N76 1.03"}, "bader_charges_e": {"N65": -2.3, "N76": -1.77, "Si79": 3.16, "H100": 0.48, "F119": -0.89, "H120": 0.5, "sum over the atoms from the gas": -0.39}, "gap_eV": {"r²SCAN+rVV10": 4.27, "HSE06-D3(BJ)": 4.91}, "dipole_e_Å": 0.31, "other_bonds_since_the_reactants": "Si81–F119 formed"}, {"state": "intermediate 3", "is": "a minimum", "energy_eV": -0.41, "lengths_Å": {"Si79–F119": 1.64, "N76–H120": 1.03, "N65–H100": 2.72, "F119–H120": 4.37, "N76–H100": 1.03, "Si79–N65": 1.97}}, {"state": "saddle 3", "is": "a saddle", "energy_eV": 1.07, "lengths_Å": {"Si79–F119": 1.59, "N76–H120": 1.02, "N65–H100": 1.43, "F119–H120": 4.53, "N76–H100": 1.33, "Si79–N65": 2.86}, "angles_deg": {"H120–F119–Si79": 110, "N65–Si79–F119": 68, "F119–H120–N76": 79, "H100–N76–H120": 113, "N76–H100–N65": 130, "Si79–N65–H100": 138}, "imaginary_wavenumber_per_cm": 1592, "stiff_vibrations_per_cm": [1340, 1730, 3467], "bonded_neighbours_Å": {"N65": "Si58 1.67, Si59 1.68", "N76": "H120 1.02, H100 1.33, Si52 1.77, Si58 1.81", "Si79": "F119 1.59, F118 1.62, N69 1.71, N67 1.71", "H100": "N76 1.33, Si58 1.80", "F119": "Si79 1.59", "H120": "N76 1.02"}, "bader_charges_e": {"N65": -2.11, "N76": -1.87, "Si79": 3.17, "H100": 0.47, "F119": -0.86, "H120": 0.46, "sum over the atoms from the gas": -0.4}, "gap_eV": {"r²SCAN+rVV10": 4.28, "HSE06-D3(BJ)": 4.9}, "dipole_e_Å": 0.39, "other_bonds_since_the_reactants": "Si58–H100 formed"}, {"state": "the path's end", "is": "a minimum", "energy_eV": -0.45, "lengths_Å": {"Si79–F119": 1.61, "N76–H120": 1.02, "N65–H100": 1.02, "F119–H120": 4.15, "N76–H100": 2.85, "Si79–N65": 2.85}, "stiff_vibrations_per_cm": [3453, 3500], "bonded_neighbours_Å": {"N65": "H100 1.02, Si59 1.72, Si58 1.73", "N76": "H120 1.02, Si52 1.72, Si58 1.73", "Si79": "F119 1.61, F118 1.61, N69 1.71, N67 1.71", "H100": "N65 1.02", "F119": "Si79 1.61", "H120": "N76 1.02"}, "bader_charges_e": {"N65": -1.99, "N76": -1.99, "Si79": 3.17, "H100": 0.45, "F119": -0.86, "H120": 0.44, "sum over the atoms from the gas": -0.42}, "gap_eV": {"r²SCAN+rVV10": 4.18, "HSE06-D3(BJ)": 4.8}, "dipole_e_Å": 0.47}]}, "structures": {"about": "Positions in Å of the reacting groups and the atoms that hold them, with the vacuum along +z. The minima and saddles are r²SCAN+rVV10's. The slab is periodic in its plane, so two bonded atoms may be printed a cell apart.", "the path's start": "Si52 -3.35 6.06 11.30; Si58 -1.39 8.37 11.67; Si59 0.81 6.44 11.66; N65 0.24 8.01 12.14; N67 2.95 8.84 12.32; N69 0.77 10.75 12.34; N76 -2.38 7.10 12.36; Si79 1.33 9.19 12.74; Si81 -0.85 11.11 12.89; H100 -1.70 6.44 12.77; F118 1.26 9.04 14.35; F119 -3.67 7.45 14.51; H120 -3.15 7.35 13.65", "saddle 1": "Si52 -3.39 6.04 11.27; Si58 -1.33 8.45 11.72; Si59 0.85 6.48 11.63; N65 0.33 8.06 12.05; N67 2.98 8.89 12.37; N69 0.79 10.79 12.38; N76 -2.34 7.06 12.30; Si79 1.35 9.23 12.78; Si81 -0.84 11.14 12.91; H100 -1.57 6.39 12.57; F118 1.28 9.06 14.37; F119 -1.53 8.34 14.09; H120 -2.58 7.46 13.24", "saddle 2": "Si52 -3.37 6.04 11.27; Si58 -1.28 8.49 11.66; Si59 0.82 6.45 11.65; N65 0.30 8.01 12.13; N67 2.90 8.83 12.32; N69 0.79 10.78 12.37; N76 -2.40 7.17 12.36; Si79 1.28 9.24 12.94; Si81 -0.78 11.09 13.09; H100 -1.80 6.57 12.94; F118 1.74 9.15 14.49; F119 -0.47 9.44 13.96; H120 -3.09 7.69 12.93", "saddle 3": "Si52 -3.32 6.08 11.33; Si58 -1.33 8.46 11.61; Si59 0.78 6.43 11.68; N65 0.04 7.81 12.30; N67 2.99 8.92 12.46; N69 0.82 10.81 12.47; N76 -2.38 7.18 12.35; Si79 1.83 9.77 13.39; Si81 -0.83 11.11 12.92; H100 -1.10 7.08 12.73; F118 2.70 10.74 14.35; F119 1.10 8.92 14.52; H120 -2.97 7.57 13.08", "the path's end": "Si52 -3.35 6.07 11.32; Si58 -1.42 8.35 11.66; Si59 0.80 6.42 11.66; N65 0.17 7.94 12.17; N67 3.05 8.95 12.49; N69 0.86 10.83 12.49; N76 -2.47 7.15 12.32; Si79 1.91 9.84 13.40; Si81 -0.81 11.09 12.91; H100 0.13 7.89 13.19; F118 2.72 10.77 14.42; F119 1.14 8.93 14.48; H120 -2.04 6.65 13.09"}, "run_times": ["search for the lowest product with the learned potential PET-MAD and D3(BJ), 2 runs (120 atoms): 518 to 584 s each on 16 vCPUs (AMD EPYC).", "search for the step's paths with the learned potential PET-MAD and D3(BJ) (120 atoms): 6,465 s on 16 vCPUs (AMD EPYC).", "starts for a second search with the learned potential PET-MAD and D3(BJ) (120 atoms): 685 s on 8 vCPUs (AMD EPYC).", "searches for saddles and their ends with a learned potential, and not DFT (120 atoms): 89 s on one shared H100.", "single points on a second search's paths with the learned potential PET-MAD and D3(BJ) (120 atoms): 104 s on 4 vCPUs (AMD EPYC).", "first guesses at the step's saddles with the learned potential PET-MAD and D3(BJ) (120 atoms): 334 s on 16 vCPUs (Intel Xeon).", "relaxations with a learned potential, and not DFT (120 atoms): 54 s on one shared H100.", "checks of the proposed structures with the learned potential PET-MAD and D3(BJ) (120 atoms): 35 s on 8 vCPUs (AMD EPYC).", "search for adsorbed complexes with the learned potential PET-MAD and D3(BJ) (120 atoms): 657 s on 16 vCPUs (AMD EPYC).", "single points of a molecule or a capped cluster in HSE06-D3(BJ), ωB97M-V, r²SCAN+rVV10, in a triple-zeta basis, in PySCF, 6 runs (31 to 33 atoms): 243 to 405 s each on 16 vCPUs (AMD EPYC, Intel Xeon).", "single points of a molecule or a capped cluster in HSE06-D3(BJ), ωB97M-V, r²SCAN+rVV10, in a triple-zeta basis, in PySCF (2 atoms): 10 s on 8 vCPUs (AMD EPYC)."]}